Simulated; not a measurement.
{"formula": "TiV2N", "space_group": "P4/nmm", "property": "surface energy and work function", "of": {"face": "(0 0 1)", "termination": "TiN, with V at 1.99 Å beneath it as cut"}, "method": {"name": "r²SCAN on a slab", "program": "dft", "known_error": "In our r²SCAN tests on four faces of Fe and Ni, work functions were 0.25 to 1.0 eV too low, and Fe's mean surface energy matched measurement; other magnets' are untested."}, "notes": ["The slab was started in the crystal's magnetic order, and no other was tried at the face.", "The surface stress is rough: in our test on one face of a metal, it went from 0.8 to 1.9 N/m with the mesh and the thickness.", "The moments are sizes, for each element's outermost atoms, however deep those lie. Each is within a sphere whose radius is about 0.4 of its atom's shortest bond, so a change in that bond at the face changes the value by that alone.", "The cut breaks 44.0 Ti–Ti (2.93 to 2.94 Å) and 22.0 Ti–N (2.06 Å) bonds per nm², for the two new faces together.", "The slab is bare and stoichiometric. A learned potential (PET-OMat) chose its cut and starting positions, from which r²SCAN relaxed it. A reconstruction may have been missed, and no other thickness was tried.", "The remaining notes are on the crystal's structure and ground state.", "r²SCAN can give a metal moments that are too large, or that the real one lacks, and can choose the wrong order."], "caution": "The crystal's structure or ground state is in some doubt; see the notes after the results.", "structure": {"origin_choice": 2, "cell": {"a": 3.015, "c": 10.33}, "sites": [["Ti", "2c", 0.25, 0.25, 0.0977], ["V", "2c", 0.25, 0.25, 0.4285], ["V", "2c", 0.25, 0.25, 0.708], ["N", "2c", 0.25, 0.25, 0.8987]], "relaxed_in": "r²SCAN", "starting_structure": "a calculated one from the Alexandria database", "slab": {"atoms": 32, "thickness_A": 20.7, "surface_cell": {"a": 4.25, "b": 4.28, "gamma": 90.0}}}, "values": {"surface_energy_J_per_m2": 1.89, "work_function_eV": 3.14, "tensile_surface_stress_averaged_over_directions_N_per_m": 5.3, "outer_atoms_move_out_from_slab_middle_A": {"N": 0.08, "Ti": -0.15}, "moment_within_spheres_of_topmost_atoms_μB": {"V": 1.15}, "their_moment_within_spheres_in_the_crystal_μB": {"V": 0.92}}, "ground_state": {"method": "r²SCAN", "program": "dft", "energy_above_hull_meV_per_atom": 5, "magnetic_order": "antiferromagnetic"}, "notes_on_the_results": {"notes": ["The remaining notes are on the crystal's structure and ground state.", "In its magnetic order, a distortion strains the crystal by up to 0.3%, which is averaged out in the structure that is given."]}, "run_times": {"this_property": ["The learned potential PET-OMat, first guess at the structure, which DFT may not use (16 atoms): 12 s on 4 vCPUs (Intel Xeon).", "The learned potential PET-OMat, screening and relaxations of candidate slabs, 4 runs: from 36 s (at most 96 atoms, 1 face) to 1.9 min (at most 96 atoms, 9 faces) on 16 vCPUs, summing to 4.6 min.", "r²SCAN relaxation in a fixed cell, 3 runs (spin-polarised, cell with vacuum): from 43 s (32 atoms, 81 k-points, 5 steps) to 6.3 min (64 atoms, 24 k-points, 6 steps) on 16 vCPUs, summing to 13 min.", "r²SCAN single point, 5 runs (spin-polarised): from 44 s (32 atoms, 169 k-points, cell with vacuum) to 3.1 min (64 atoms, 45 k-points, cell with vacuum) on 16 vCPUs, summing to 8.6 min.", "r²SCAN single point (16 atoms, 1,183 k-points, spin-polarised): 4 s on one H100 GPU.", "Together these used 6.9 vCPU-hours and 4 s of an H100.", "These runs were for 3 cuts of its faces together."]}}